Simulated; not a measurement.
{"material": "amorphous Ge₇Se₆₉Te₂₄", "family": "selector and phase-change alloys", "design": {"base": "Se", "second": "Ge", "second_percent": 7, "third": "Te", "third_percent": 24, "fourth": null, "fourth_percent": 0}, "nominal_atomic_percent": {"Ge": 7.0, "Se": 69.0, "Te": 24.0}, "method": "One cell of this glass. A learned potential (a NEP) made a melt of about 100 atoms at 1400 K. The DFT code then cooled it on r²SCAN+rVV10's own forces, from 1200 to 300 K at 14 K/ps under 0.3 GPa, at Γ, with large-core PAW datasets, a cutoff of 300 eV, a smearing of 0.15 eV, steps of 10 fs and a loose convergence of the electrons. It then relaxed the atoms and the volume at 0 K, with its usual datasets. One cell's values scatter about the glass's. The load was chosen to bring six trial glasses near their measured densities when a learned potential cooled them. So fast a quench leaves more disorder than a real glass has, and the composition may really crystallise or unmix. The DFT code calculated the cells in r²SCAN+rVV10 at Γ, without spin. A cell counts as relaxed if no force is over 0.15 eV/Å. A learned potential proposes how the ions follow a strain or a field, and directions in which it slides are pinned. That can leave one cell's modulus a fifth too high. The moduli are Voigt's averages, an upper bound. Neighbours are counted within 0.4 Å of the sum of their covalent radii but not across four-membered rings, and their means are over the atoms. The mean bond length averages each kind of bond's median. The formation energy is from the elements' crystals, in the same build and at the same cutoff but on their own k-meshes, with no correction. The electrons' responses are plain r²SCAN's. ε∞ and the Born charges are by perturbation theory, on a shifted 2×2×2 mesh. The spectrum is the DFT code's, of independent electrons on a 2×2×2 mesh, with the empty bands raised by HSE06's shift. Tauc's line is fitted where α is 100,000 to 400,000 per cm. The index is at 1550 nm, from that spectrum alone. The index leaves out the defects' absorption, below the Tauc gap or under 0.25 eV in r²SCAN. From that cut up to the foot of the range of Tauc's fit, or to 0.2 eV above the cut if that is higher, ε₂ is capped by a curve of Tauc's form, (1 − cut/E)², which is scaled to meet the spectrum there, so that ε₂ falls to zero with no step. That shape is a choice. The cut, and the share of ε₂ that the cap keeps, are the whole glass's. A nearly gapless cell's index can be a fifth from the others'.", "check_against_measurements": "None of these values has been checked against measurements.", "atoms_in_the_cell": {"Ge": 7, "Se": 69, "Te": 24}, "density_g_per_cm3": 4.676, "youngs_modulus_gpa": null, "mean_coordination": 2.2, "mean_bond_length_angstrom": 2.469, "formation_energy_ev_per_atom": 0.022, "static_dielectric_constant": 12.052, "refractive_index": 3.008, "tauc_gap_ev": 1.298, "bulk_modulus_gpa": null, "shear_modulus_gpa": null, "electronic_dielectric_constant": 8.937, "hse06_gap_between_levels_at_gamma_ev": 1.114, "failures": [], "structure_relaxed_by_dft": {"cubic_cell_side_angstrom": 14.741, "positions_angstrom": {"Ge": [[14.516, 10.45, 10.29], [5.022, 2.573, 5.827], [10.285, 9.934, 13.9], [4.203, 5.472, 8.001], [14.444, 7.382, 10.444], [1.37, 13.131, 11.925], [9.233, 2.53, 1.255]], "Se": [[11.477, 12.028, 4.859], [9.797, 13.318, 12.719], [9.457, 13.019, 7.076], [6.031, 1.38, 10.763], [3.097, 11.798, 12.894], [4.719, 5.943, 1.277], [1.516, 8.871, 10.803], [2.584, 3.096, 10.553], [4.101, 8.48, 13.227], [8.864, 8.826, 9.703], [4.184, 12.92, 9.839], [6.859, 11.628, 9.405], [11.383, 6.104, 3.594], [5.329, 10.75, 2.599], [9.739, 3.096, 13.711], [4.508, 1.248, 0.915], [3.927, 1.08, 7.334], [10.586, 8.204, 2.83], [8.55, 7.38, 6.09], [8.191, 0.377, 1.108], [14.666, 2.3, 5.656], [12.648, 8.961, 10.403], [3.337, 7.001, 6.394], [14.108, 5.886, 12.252], [11.697, 11.341, 0.557], [5.074, 13.902, 6.422], [7.701, 4.1, 2.185], [5.051, 14.17, 11.668], [8.671, 6.945, 11.145], [11.162, 12.303, 8.575], [14.526, 1.2, 11.327], [3.443, 12.379, 5.67], [5.723, 9.606, 11.968], [4.865, 6.527, 9.965], [14.699, 5.094, 1.776], [6.965, 11.941, 3.805], [10.369, 11.202, 11.865], [13.936, 0.47, 1.294], [12.458, 6.448, 5.624], [9.661, 6.524, 0.246], [1.605, 6.044, 13.136], [9.598, 1.849, 7.57], [14.037, 11.999, 12.025], [2.58, 3.678, 8.216], [4.677, 3.15, 11.528], [5.163, 6.423, 13.772], [5.964, 10.422, 7.565], [1.889, 13.642, 9.651], [12.854, 2.495, 0.92], [4.953, 8.809, 3.891], [14.225, 8.824, 0.87], [11.703, 14.391, 13.619], [10.123, 13.467, 3.486], [0.217, 12.011, 3.157], [8.415, 5.027, 13.655], [13.146, 10.031, 6.741], [8.915, 11.832, 2.325], [6.097, 4.39, 6.984], [1.26, 1.218, 2.064], [6.474, 1.047, 14.384], [12.387, 1.491, 12.324], [8.095, 9.645, 0.095], [14.596, 6.382, 8.288], [3.65, 10.799, 7.471], [1.212, 0.482, 13.045], [13.274, 0.628, 8.394], [1.512, 10.381, 4.191], [11.65, 14.291, 9.69], [11.156, 7.723, 13.584]], "Te": [[0.123, 11.538, 7.914], [1.945, 5.146, 5.292], [6.722, 11.337, 13.537], [7.317, 5.395, 9.689], [9.926, 4.349, 8.06], [6.471, 7.111, 2.758], [14.371, 8.48, 4.993], [6.853, 1.081, 4.742], [8.787, 9.315, 4.504], [13.612, 13.653, 4.834], [1.056, 7.356, 2.211], [12.742, 10.056, 2.655], [10.357, 7.96, 7.852], [13.992, 3.971, 8.854], [11.245, 2.623, 2.934], [11.664, 4.456, 10.199], [3.732, 3.683, 3.814], [8.476, 3.322, 4.514], [7.75, 13.928, 8.691], [1.536, 4.111, 14.708], [11.994, 1.504, 6.274], [2.193, 12.284, 0.504], [1.396, 0.575, 4.575], [4.247, 13.569, 1.788]]}}, "notes_on_the_results": {"why_null": "Values of youngs_modulus_gpa, bulk_modulus_gpa and shear_modulus_gpa that aren't known to be sound are left out."}, "run_times": ["melt and quench on a learned NEP in LAMMPS, and an anneal on PET-MAD-S 1.6, of which only 4 hot melts are used here, 6 runs (100 atoms): 1,027 to 1,449 s each on 4 vCPUs (AMD EPYC).", "r²SCAN+rVV10 dynamics in the DFT code, for one of a quench's four stages, 16 runs (100 atoms): 189 to 417 s each on one H100.", "r²SCAN+rVV10 relaxation, 4 runs (100 atoms): 121 to 353 s each on 8 vCPUs (AMD EPYC).", "r²SCAN optical spectrum and HSE06 levels in the DFT code, 4 runs (100 atoms): 123 to 143 s each on 16 vCPUs (AMD EPYC).", "r²SCAN+rVV10 elastic constants in the DFT code, with the ions' moves proposed by the learned potential PET-MAD-S 1.6, 4 runs (100 atoms): 230 to 598 s each on 16 vCPUs (AMD EPYC, Intel Xeon).", "r²SCAN response to a field in the DFT code, 4 runs (100 atoms): 23 to 25 s each on one H100.", "r²SCAN+rVV10 force constants in the DFT code, along moves proposed by the learned potential PET-MAD-S 1.6, 4 runs (100 atoms): 144 to 222 s each on 16 vCPUs (AMD EPYC, Intel Xeon)."]}